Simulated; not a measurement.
{"formula": "Pd14AgSn", "space_group": "P4/mmm", "property": "Bader charges", "method": {"name": "r²SCAN, with Bader's analysis of the density", "program": "our DFT code", "known_error": "In our tests on over 100 crystals, our DFT code's and VASP's mean charges of an element differed by 0.01 e in the median, and by about 0.3 e at most, in perchlorates, where our DFT code's match a calculation with all the electrons."}, "notes": ["Sites are numbered by element in the order of the structure's list, and are given only where an element's atoms differ by 0.05 e or more.", "A Bader charge is not an oxidation state: in a salt it's usually smaller, and in an alloy it also counts how the atoms share the space.", "Our own script averages the atoms' charges, and gives any maximum of the density on a bond between two like atoms of a non-metal or metalloid to those atoms.", "Electrons between the atoms, as in an electride, count as an atom's unless the density has a maximum there.", "The values leave out spin–orbit coupling."], "structure": {"cell": {"a": 5.573, "c": 7.883}, "sites": [["Pd", "1a", 0, 0, 0], ["Pd", "1c", 0.5, 0.5, 0], ["Pd", "2e", 0, 0.5, 0.5], ["Pd", "2f", 0, 0.5, 0], ["Pd", "8r", 0.2508, 0.2508, 0.2482], ["Ag", "1b", 0, 0, 0.5], ["Sn", "1d", 0.5, 0.5, 0.5]], "relaxed_in": "r²SCAN", "starting_structure": "a calculated one from the Alexandria database"}, "values": {"mean_charges_e": {"Pd": -0.08, "Ag": 0.15, "Sn": 0.93}, "charges_of_unlike_sites_e": {"Pd1": -0.04, "Pd2": 0.0, "Pd3": -0.15, "Pd4": -0.03, "Pd5": -0.09}, "mean_basin_volumes_Å3": {"Pd": 15.4, "Ag": 14.8, "Sn": 14.8}}, "ground_state": {"method": "r²SCAN", "program": "our DFT code", "energy_above_hull_meV_per_atom": 6, "magnetic_order": "none"}, "run_times": {"this_property": ["Our DFT code, r²SCAN single point with Bader charges (16 atoms, 864 k-points): 28 s on 16 vCPUs (AMD EPYC)."]}}